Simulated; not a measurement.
{"material": "amorphous Si₆₅Al₂₁B₁₄ oxynitride with 53% N", "family": "silicate glasses and oxynitrides", "design": {"base": "Si", "second": "B", "second_percent": 14, "third": "Al", "third_percent": 21, "fourth": null, "fourth_percent": 0, "nitrogen": 53}, "nominal_atomic_percent": {"Al": 8.6, "B": 5.73, "N": 31.3, "O": 27.76, "Si": 26.61}, "method": "One cell of this glass, which learned potentials quenched from the melt and DFT then relaxed. One cell's values scatter about the glass's. Springs kept the hot anions from pairing. So fast a quench leaves more disorder than a real glass has, and the composition may really crystallise or unmix. VASP then calculated the cells in r²SCAN+rVV10 at one k-point, without spin. A cell counts as relaxed if no force is over 0.15 eV/Å. A learned potential proposes how the ions follow a strain or a field, and directions in which it slides are pinned. That can leave one cell's modulus a fifth too high. The moduli are Voigt's averages, an upper bound. Neighbours are counted within 1.32 times the cation's usual distance to its three nearest anions, and their means are over the cations. The mean bond length averages each kind of bond's median. The formation energy is from the elements' crystals and molecules, whose runs had their own cutoff and k-meshes, with no correction. The electrons' responses are plain r²SCAN's. The spectrum is of independent electrons on a finer mesh, with the empty bands raised by HSE06's shift. Tauc's line is fitted where α is 30,000 to 200,000 per cm, and no gap is given where it ends well below the cells' lowest transitions. The index is at 633 nm, from ε∞ in a finite field, with that spectrum's dispersion.", "check_against_measurements": {"summary": "Against measurements on dense films and bulk glasses of oxides and oxynitrides, this method's mean error, and its root-mean-square error in a change, were: density 1% low and 5% (45 cases); Young's modulus 18% low and 21% (29 cases); index 1% high and 3% (34 cases); dielectric constant κ 3% low and 37% (76 cases); Tauc gap 13% low and 23% (31 cases, and 1 with no value). Over amorphous materials of all sorts, they were 1% high and 2% for 50 bond lengths, and 1% high and 13% for 53 coordination numbers. No formation energy or thermal conductivity was compared.", "properties": {"density": {"bar": "met", "least_change_taken_as_resolved": "12%"}, "Young's modulus": {"bar": "missed, with an error in a change of 21% (23% among films), against a bar of 11% and 64% for predicting no change", "least_change_taken_as_resolved": "26%"}, "refractive index": {"bar": "missed, with an error in a change of 4.1% among films, against a bar of 3.5% and 19% for predicting no change", "least_change_taken_as_resolved": "7%"}, "dielectric constant κ": {"bar": "missed, with an error in a change of 37% (45% among films), against a bar of 15% and 90% for predicting no change", "least_change_taken_as_resolved": "45%"}, "Tauc gap": {"bar": "missed, with an error in a change of 23%, against a bar of 9% and 39% for predicting no change", "least_change_taken_as_resolved": "26%"}, "mean bond length": {"bar": "missed, with an error in a change of 2.7% among films, against a bar of 2% and 22% for predicting no change", "least_change_taken_as_resolved": "4%"}, "mean coordination number": {"bar": "missed, with an error in a change of 13% (15% among films), against a bar of 10% and 69% for predicting no change", "least_change_taken_as_resolved": "17%"}}}, "atoms_in_the_cell": {"Al": 9, "B": 6, "N": 31, "O": 28, "Si": 26}, "density_g_per_cm3": 2.635, "youngs_modulus_gpa": 156.863, "mean_coordination": 3.927, "mean_bond_length_angstrom": 1.703, "formation_energy_ev_per_atom": -1.871, "static_dielectric_constant": 6.622, "refractive_index": 1.765, "tauc_gap_ev": 5.411, "bulk_modulus_gpa": 95.935, "shear_modulus_gpa": 63.896, "electronic_dielectric_constant": 3.049, "hse06_gap_between_levels_at_gamma_ev": 4.868, "failures": [], "structure_from_the_learned_potential": {"cubic_cell_side_angstrom": 10.662, "positions_angstrom": {"Al": [[5.49, 2.379, 4.474], [2.4, 7.989, 4.427], [5.869, 4.376, 2.105], [3.255, 2.853, 2.861], [9.607, 1.52, 3.715], [9.459, 5.601, 5.669], [6.84, 10.308, 3.108], [6.54, 0.863, 6.413], [10.281, 6.644, 3.109]], "B": [[7.264, 6.202, 3.885], [10.176, 6.418, 0.11], [8.68, 2.645, 9.489], [3.593, 7.126, 10.629], [7.297, 2.214, 2.578], [7.382, 4.455, 8.128]], "N": [[2.202, 8.326, 7.512], [8.061, 1.444, 10.178], [10.526, 6.49, 6.932], [3.583, 10.264, 2.458], [5.456, 4.447, 0.193], [8.454, 4.892, 7.235], [4.605, 7.885, 6.906], [7.645, 3.579, 9.267], [1.549, 3.39, 2.783], [5.895, 4.784, 8.111], [4.268, 6.833, 9.396], [4.532, 4.024, 3.462], [9.95, 2.2, 1.828], [1.451, 9.168, 1.068], [8.261, 0.663, 7.221], [2.202, 4.208, 5.282], [8.026, 0.94, 2.561], [9.665, 10.594, 4.904], [10.216, 5.455, 9.632], [5.793, 0.319, 4.548], [6.436, 6.94, 4.871], [0.69, 8.337, 5.105], [3.614, 6.669, 4.553], [6.723, 2.844, 1.471], [10.152, 9.194, 7.628], [8.669, 6.641, 4.287], [5.075, 2.071, 9.703], [3.286, 9.594, 5.128], [3.959, 7.955, 1.094], [5.891, 2.524, 6.25], [10.01, 7.876, 10.472]], "O": [[10.631, 5.221, 4.244], [7.689, 8.931, 3.56], [10.124, 8.548, 2.707], [10.265, 6.089, 1.428], [4.807, 5.071, 5.849], [7.098, 2.765, 3.81], [4.316, 10.196, 10.334], [9.982, 2.685, 9.251], [6.062, 9.85, 1.62], [3.725, 1.656, 4.101], [3.646, 2.604, 1.219], [2.775, 5.753, 7.41], [1.095, 3.838, 7.969], [1.629, 1.188, 1.128], [10.405, 2.724, 4.72], [7.994, 8.876, 6.185], [3.608, 3.289, 7.275], [8.14, 9.567, 9.434], [3.827, 10.623, 7.773], [6.166, 0.212, 8.323], [1.694, 7.239, 2.892], [8.45, 7.174, 8.565], [3.444, 4.311, 9.54], [9.686, 10.339, 0.773], [2.298, 6.644, 0.218], [6.933, 5.553, 2.79], [1.156, 3.523, 0.089], [1.002, 10.572, 3.314]], "Si": [[7.76, 0.324, 8.82], [3.395, 7.133, 7.915], [2.274, 7.726, 1.461], [0.576, 8.054, 6.831], [0.857, 2.632, 1.428], [10.42, 8.957, 1.059], [6.532, 2.885, 10.439], [3.631, 4.972, 4.581], [4.099, 0.025, 4.118], [4.115, 3.232, 10.539], [4.722, 0.481, 9.094], [1.95, 10.531, 1.965], [8.935, 1.067, 1.084], [2.326, 4.249, 7.024], [4.574, 9.566, 1.181], [9.448, 5.956, 8.149], [5.124, 3.787, 6.956], [7.737, 8.037, 4.85], [9.26, 8.495, 9.005], [0.846, 3.809, 4.246], [0.004, 9.512, 4.094], [0.354, 3.95, 9.422], [3.489, 9.308, 6.798], [4.95, 6.85, 5.595], [4.873, 5.23, 9.427], [9.136, 10.081, 6.466]]}}, "structure_relaxed_by_dft": {"cubic_cell_side_angstrom": 10.656, "positions_angstrom": {"Al": [[5.481, 2.39, 4.471], [2.391, 7.985, 4.435], [5.873, 4.379, 2.087], [3.254, 2.854, 2.854], [9.59, 1.527, 3.715], [9.462, 5.607, 5.669], [6.841, 10.294, 3.107], [6.54, 0.862, 6.4], [10.293, 6.646, 3.105]], "B": [[7.268, 6.19, 3.878], [10.165, 6.404, 0.113], [8.676, 2.644, 9.474], [3.589, 7.11, 10.629], [7.288, 2.203, 2.571], [7.385, 4.454, 8.116]], "N": [[2.19, 8.326, 7.506], [8.046, 1.442, 10.171], [10.526, 6.492, 6.929], [3.577, 10.246, 2.46], [5.448, 4.441, 0.188], [8.463, 4.876, 7.215], [4.593, 7.887, 6.901], [7.642, 3.58, 9.258], [1.554, 3.41, 2.78], [5.895, 4.788, 8.097], [4.263, 6.84, 9.396], [4.538, 4.026, 3.449], [9.942, 2.213, 1.827], [1.452, 9.156, 1.06], [8.245, 0.665, 7.225], [2.211, 4.206, 5.275], [8.025, 0.931, 2.556], [9.658, 10.606, 4.904], [10.211, 5.443, 9.628], [5.791, 0.305, 4.559], [6.443, 6.925, 4.882], [0.68, 8.34, 5.106], [3.623, 6.675, 4.536], [6.721, 2.842, 1.469], [10.132, 9.187, 7.631], [8.678, 6.637, 4.276], [5.064, 2.067, 9.699], [3.265, 9.595, 5.127], [3.957, 7.935, 1.108], [5.901, 2.528, 6.245], [9.989, 7.864, 10.475]], "O": [[10.642, 5.233, 4.252], [7.689, 8.919, 3.558], [10.121, 8.551, 2.706], [10.265, 6.077, 1.434], [4.81, 5.069, 5.837], [7.087, 2.754, 3.81], [4.312, 10.172, 10.328], [9.982, 2.675, 9.254], [6.057, 9.84, 1.626], [3.733, 1.656, 4.091], [3.637, 2.612, 1.215], [2.789, 5.749, 7.4], [1.1, 3.835, 7.964], [1.625, 1.192, 1.14], [10.392, 2.733, 4.713], [7.998, 8.878, 6.174], [3.613, 3.279, 7.262], [8.119, 9.555, 9.434], [3.807, 10.62, 7.776], [6.151, 0.209, 8.326], [1.677, 7.226, 2.901], [8.441, 7.156, 8.565], [3.434, 4.315, 9.521], [9.705, 10.349, 0.763], [2.284, 6.621, 0.232], [6.931, 5.552, 2.777], [1.174, 3.517, 0.087], [0.996, 10.568, 3.308]], "Si": [[7.744, 0.317, 8.816], [3.384, 7.136, 7.915], [2.269, 7.714, 1.468], [0.567, 8.059, 6.833], [0.859, 2.641, 1.432], [10.411, 8.953, 1.056], [6.538, 2.868, 10.428], [3.634, 4.977, 4.562], [4.097, 0.019, 4.119], [4.109, 3.239, 10.527], [4.706, 0.48, 9.092], [1.949, 10.518, 1.961], [8.937, 1.072, 1.082], [2.331, 4.246, 7.018], [4.569, 9.549, 1.185], [9.448, 5.943, 8.141], [5.127, 3.786, 6.95], [7.736, 8.023, 4.85], [9.245, 8.485, 9.009], [0.85, 3.813, 4.247], [10.652, 9.516, 4.095], [0.361, 3.943, 9.421], [3.476, 9.31, 6.794], [4.951, 6.851, 5.596], [4.873, 5.237, 9.412], [9.133, 10.089, 6.468]]}}, "run_times": ["melt and quench on the learned potential PET-MAD-S 1.6 (with VASP's single points, to correct its pressure), 6 runs (98 to 103 atoms): 6,267 to 7,781 s each on 4 vCPUs (AMD EPYC).", "r²SCAN+rVV10 relaxation in VASP, 6 runs (98 to 103 atoms): 203 to 664 s each on 16 vCPUs (AMD EPYC, Intel Xeon).", "r²SCAN response to a field in VASP, 4 runs (98 to 100 atoms): 437 to 1,081 s each on 16 vCPUs (AMD EPYC, Intel Xeon).", "r²SCAN+rVV10 force constants in VASP, 4 runs (98 to 100 atoms): 645 to 1,081 s each on 16 vCPUs (AMD EPYC).", "r²SCAN+rVV10 elastic constants in VASP, 6 runs (98 to 103 atoms): 581 to 1,030 s each on 16 vCPUs (AMD EPYC, Intel Xeon).", "HSE06 levels in VASP, 4 runs (98 to 100 atoms): 125 to 194 s each on 16 vCPUs (AMD EPYC).", "r²SCAN optical spectrum in VASP, 4 runs (98 to 100 atoms): 457 to 565 s each on 16 vCPUs (AMD EPYC)."]}